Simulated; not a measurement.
{"formula": "V2CrGa2", "space_group": "C2/m", "property": "altermagnetism and spin splitting", "method": {"name": "r²SCAN", "program": "dft", "known_error": "Its classing of a given order agreed with a second analysis for all 137 antiferromagnets in our tests, so it is as sure as the calculated order and structure."}, "notes": ["The remaining notes are on the crystal's structure and ground state.", "r²SCAN puts the magnetic metals Cr, Fe and Co too low in energy beside many of their compounds, so one that has been made can seem unstable, most of all where that element is among its competing phases.", "r²SCAN can give a metal moments that are too large, or that the real one lacks, and can choose the wrong order.", "r²SCAN's large moments on V made several metals' volumes over 5% too large in our tests."], "values": {"is_altermagnet": false, "largest_spin_moment_within_a_sphere_μB": 2.6}, "structure": {"cell": {"a": 12.679, "b": 4.212, "c": 5.293, "beta": 93.4}, "sites": [["V", "4i", 0.0972, 0, 0.4719], ["V", "4i", 0.106, 0, 0.974], ["Cr", "4i", 0.2966, 0, 0.8339], ["Ga", "4i", 0.2982, 0, 0.3179], ["Ga", "4i", 0.4967, 0, 0.7531]], "relaxed_in": "r²SCAN", "starting_structure": "a calculated one from the Alexandria database"}, "ground_state": {"method": "r²SCAN", "program": "dft", "energy_above_hull_meV_per_atom": 56, "magnetic_order": "antiferromagnetic"}, "notes_on_the_results": {"notes": ["In the calculated order, spins are opposed in all of the V1–V1 pairs at 2.50 Å and in all of the Cr–V2 pairs at 2.57 Å. An element's sites are numbered as they come in the structure. The real crystal's pattern can be another.", "It isn't an altermagnet, since a translation takes one spin's atoms to the other's, which makes the two spins' bands the same at every k-point. None of the orders that were searched is one."]}}